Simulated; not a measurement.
{"formula": "Ba2Fe2OS2F2", "space_group": "I4/mmm", "property": "lattice thermal conductivity", "of": {"temperature_K": 300}, "method": {"name": "the phonons' Boltzmann equation with three-phonon, four-phonon and isotope scattering but none by spins, and wave-like tunnelling between branches, on forces from r²SCAN", "program": "The DFT code, phono3py 4.13 and FourPhonon 1.3, with our own scripts for the force constants", "known_error": "In our test of r²SCAN near 300 K on 44 crystals that are bonded in three dimensions, it lay typically 13% above single crystals' measured values and 50% above polycrystals', and one in ten was off by a factor of 2. None of those was a metal or a magnet, or held hydrogen."}, "notes": ["The conductivity is a mean over directions, for the perfect lattice as it is at 0 K, whether or not that survives to this temperature.", "The force constants were fitted to the forces in 22 randomly displaced supercells, with Born charges found by perturbation theory with PBEsol+U, on the crystal as relaxed in that, with a U of 3.5 eV on Fe.", "The strongest bonds set the cubic forces' share, which says little of a loosely held atom.", "The carriers' medians are weighted by the heat that each mode carries, and that of the free path needn't be the product of the other two. These medians follow whichever modes still carry the heat, so more scattering can raise them.", "Branches are counted from the lowest at each wavevector.", "The phonons' mesh has 1,014 wavevectors, and a listed mode's share of the heat is that of all its equivalent wavevectors together. The modes nearest Γ also stand for the longer waves that the mesh misses, so their shares, and those of the lowest frequencies, depend on the mesh.", "Tunnelling between branches is in the conductivity, and is left out of the shares of the heat and of the medians.", "The grains' walls are taken to scatter every phonon. The values by axis within one grain have the bulk crystal's tunnelling.", "The heat capacity and the diffusivity too are the vibrations' alone.", "Wavevectors q are in the reciprocal axes of the conventional cell.", "The remaining notes are on the crystal's structure and ground state.", "r²SCAN can choose the wrong magnetic order, or give one to a crystal that really has none.", "r²SCAN puts the magnetic metals Cr, Fe and Co too low in energy beside many of their compounds, so this crystal's energy above the hull may be too high."], "caution": "The crystal's structure or ground state is in some doubt; see the notes after the results.", "structure": {"cell": {"a": 4.106, "c": 19.222}, "sites": [["Ba", "4e", 0, 0, 0.1659], ["Fe", "4c", 0, 0.5, 0], ["O", "2a", 0, 0, 0], ["S", "4e", 0, 0, 0.4147], ["F", "4d", 0, 0.5, 0.25]], "relaxed_in": "r²SCAN", "starting_structure": "a measured one from the Crystallography Open Database"}, "values": {"conductivity_W_per_m_K": 3.2, "conductivity_by_axis_W_per_m_K": {"a": 3.9, "b": 3.9, "c": 2.0}, "isotopically_pure_conductivity_W_per_m_K": 3.2, "conductivity_in_100_nm_grains_W_per_m_K": 2.3, "conductivity_by_axis_within_one_100_nm_grain_W_per_m_K": {"a": 2.9, "b": 2.9, "c": 1.2}, "frequency_below_which_heat_is_carried_in_100_nm_grains_cm-1": {"50%": 70, "90%": 226}, "percent_of_heat_by_the_lowest_three_branches_in_100_nm_grains": 58, "lattice_thermal_diffusivity_mm2_per_s": 1.5, "isochoric_heat_capacity_MJ_per_m3_K": 2.11, "heat_carriers": {"median_free_path_nm": 19, "median_speed_km_per_s": 2.4, "median_lifetime_ps": 8.8, "percent_of_heat_capacity_that_carries_half_the_heat": 1.2}, "frequency_below_which_heat_is_carried_cm-1": {"50%": 51, "90%": 204}, "percent_of_heat_by_frequency_cm-1": {"0 to 25": 21, "25 to 50": 26, "50 to 75": 19, "75 to 100": 10, "100 to 125": 5, "125 to 150": 3, "150 to 175": 3, "175 to 200": 2, "200 to 225": 3, "225 to 250": 4, "over 250": 4}, "percent_of_heat_by_branch": {"1": 22, "2": 23, "3": 25, "4": 3, "5": 4, "6": 2, "7 to 27": 23}, "modes_that_carry_the_most_heat": [{"branch": 3, "at": "q = (1/13, 0, 0)", "equivalent_wavevectors": 4, "frequency_cm-1": 31, "speed_km_per_s": 4.8, "lifetime_ps": 38, "percent_of_heat": 5.7}, {"branch": 1, "at": "q = (1/13, 0, 1/3)", "equivalent_wavevectors": 8, "frequency_cm-1": 21, "speed_km_per_s": 2.4, "lifetime_ps": 73, "percent_of_heat": 4.4}, {"branch": 2, "at": "q = (1/13, 0, 0)", "equivalent_wavevectors": 4, "frequency_cm-1": 19, "speed_km_per_s": 3.0, "lifetime_ps": 77, "percent_of_heat": 4.4}, {"branch": 3, "at": "q = (0, 0, 1/3)", "equivalent_wavevectors": 2, "frequency_cm-1": 25, "speed_km_per_s": 4.2, "lifetime_ps": 85, "percent_of_heat": 4.3}, {"branch": 3, "at": "q = (1/13, 0, 1/3)", "equivalent_wavevectors": 8, "frequency_cm-1": 40, "speed_km_per_s": 4.5, "lifetime_ps": 15, "percent_of_heat": 3.2}, {"branch": 2, "at": "q = (1/13, 0, 1/3)", "equivalent_wavevectors": 8, "frequency_cm-1": 24, "speed_km_per_s": 2.8, "lifetime_ps": 31, "percent_of_heat": 2.5}, {"branch": 1, "at": "q = (1/13, 0, 0)", "equivalent_wavevectors": 4, "frequency_cm-1": 17, "speed_km_per_s": 2.7, "lifetime_ps": 48, "percent_of_heat": 2.2}, {"branch": 2, "at": "q = (1/13, 1/13, 1/3)", "equivalent_wavevectors": 8, "frequency_cm-1": 27, "speed_km_per_s": 2.4, "lifetime_ps": 32, "percent_of_heat": 1.8}], "heat_capacity_weighted_anharmonic_linewidth_percent_of_frequency": 3.6, "cubic_forces_at_classical_thermal_displacements_percent_of_harmonic": 20, "four_phonon_percent_of_heat_carrying_phonons_scattering": 12, "tunnelling_percent_of_conductivity": 7}, "ground_state": {"method": "r²SCAN", "program": "dft", "energy_above_hull_meV_per_atom": 39, "magnetic_order": "antiferromagnetic"}, "notes_on_the_results": {"notes": ["The forces are those of the antiferromagnetic state that was calculated, at 0 K. Its spins then have less symmetry than the crystal, so the fit averages the force constants over their domains, and misses the harmonic forces by 5.3%. Heat that the spins carry is left out, and so is their scattering of phonons. That scattering would lower the lattice's part, above all where the spins are disordered. In our test at 300 K, MnF₂, MnO and MnTe, and NiO and Fe₂O₃ with a U, came out at 0.7 to 1.4 times their measured conductivities, but Cr₂O₃ at 3.4 times.", "The conductivity would be 14% higher without four-phonon scattering, and 1% lower in the relaxation-time approximation.", "Our own correction for the longest sound waves, which phono3py's mesh samples poorly, gives 12% of the conductivity.", "Tunnelling isn't calculated again for the mean values without four-phonon scattering, with one isotope of each element and in grains, but is held at 0.23 W/(m K).", "By the fitted force constants, the lowest optical mode at Γ is 74 cm⁻¹, moving the atoms mostly perpendicular to c, with 62% of its kinetic energy on Fe and 29% on Ba; and the lowest mode of the waves that double the cell, at the zone-boundary point q = (0, 0, 1), is 43 cm⁻¹, moving the atoms mostly perpendicular to c, with 57% of its kinetic energy on Fe, 22% on Ba and 15% on S.", "A separate calculation of its harmonic spectrum, by frozen waves, found no imaginary mode at its own wavevectors.", "The remaining notes are on the crystal's structure and ground state.", "Without a U, the gap in r²SCAN of a compound with moments on an open d shell can be several times too narrow."]}, "run_times": {"this_property": ["Drawing of randomly displaced supercells: 1 s on 4 vCPUs (AMD EPYC).", "r²SCAN single point, 26 runs (spin-polarised): from 50 s (108 atoms, 4 k-points) to 8.0 min (180 atoms, 2×2×2 k-mesh) on 16 vCPUs (AMD EPYC), summing to 71 min.", "PBEsol+U single point, 3 runs (36 atoms, spin-polarised): from 12 s (18 k-points) to 24 s (75 k-points) on 16 vCPUs (AMD EPYC), summing to 52 s.", "PBEsol+U search for the lowest filling of the orbitals (36 atoms, 9 k-points, spin-polarised, light settings): 2.3 min on 4 vCPUs (AMD EPYC).", "PBEsol+U relaxation (36 atoms, 18 k-points, spin-polarised, 6 steps): 30 s on 16 vCPUs (AMD EPYC).", "PBEsol+U single point with band energies, 3 runs (36 atoms, 75 k-points, spin-polarised): from 40 s (bands at 10 k-points) to 67 s (bands at 61 k-points) on 16 vCPUs (AMD EPYC), summing to 2.9 min.", "PBEsol+U DFPT permittivity and Born charges with their ground state (36 atoms, 32 k-points, 128-point k-mesh for the field's response in a reduced basis, spin-polarised): 9.8 min on 32 vCPUs (AMD EPYC).", "phono3py and FourPhonon, phonon Boltzmann transport with three-phonon scattering and randomly sampled four-phonon processes, after a fit of force constants to given forces (9 atoms, 1,014 three-phonon q-points): 3.5 min on 16 vCPUs (Intel Xeon).", "Together these used 26 vCPU-hours."]}}